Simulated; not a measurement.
{"formula": "LaHPo", "space_group": "P-6m2", "property": "point defect", "of": {"defect": "H vacancy"}, "method": {"name": "HSE06 supercell at one k-point, with the atoms held where r²SCAN left them after a search in PBEsol, and corrected for its size", "program": "VASP 6.6.1, with our DFT code for the band gap and the permittivities, and pydefect 0.10.1 for the correction", "known_error": "Seven anion vacancies' levels were 0.5 eV from measured ones on average."}, "notes": ["Charges from +1 to −1 were calculated, in a supercell of 48 atoms whose images lie 11.4 Å apart. There, at one mean-value k-point, away from Γ, VASP relaxed five defect structures with PBEsol, and then, with r²SCAN, the best at each charge that the defect held. A relaxation stops, often at its first step in the second functional, once it is predicted to gain under 4 meV more in the first or 8 meV in the second, and that gain is counted. One that runs out of steps may have up to 50 meV left. The size correction (after Kumagai and Oba) uses a static permittivity of 14.4 to 16.9 by axis.", "The remaining notes are on the crystal's structure and ground state.", "Nearly all the compounds of Po from which the hull is built are copies of like elements' compounds, so a missing competing phase is likelier than usual.", "Without spin–orbit coupling, the gap in r²SCAN of a compound of Pb, Bi or Po can be far wider than the real one, as it is in PbTe and Bi₂Te₃.", "With spin–orbit coupling a gap in r²SCAN is usually too narrow, so it needn't be nearer the real one than the gap without."], "caution": "Some of these results are doubtful; see the notes after them.", "values": {"host_band_gap_eV": 2.23, "stable_charges": [1, 0], "transition_levels": [{"charges": "+1/0", "above_valence_band_eV": 1.61, "below_conduction_band_eV": 0.62}]}, "structure": {"cell": {"a": 4.294, "c": 4.568}, "sites": [["La", "1a", 0, 0, 0], ["H", "1c", "1/3", "2/3", 0], ["Po", "1f", "2/3", "1/3", 0.5]], "relaxed_in": "r²SCAN", "starting_structure": "a guess, made by putting other elements into another crystal's structure, with its cell estimated from like compounds, by learned potentials and a fit to DFT's volumes"}, "ground_state": {"method": "r²SCAN", "program": "our DFT code", "energy_above_hull_meV_per_atom": 0, "magnetic_order": "none"}, "notes_on_the_results": {"notes": ["VASP then ran HSE06 on three of the defect's structures and on the perfect cell, with the atoms held. Those are the states that were stable in r²SCAN or might become so, and the hybrid hasn't tested any other charge. The valence-band top is the perfect cell's highest level, moved by r²SCAN's step from its k-point to the true top, and the gap of 2.2 eV is HSE06's by our DFT code. These values leave out spin–orbit coupling, which narrows the ground state's gap by 0.59 eV.", "As the Fermi level rises through the gap, the defect's charge goes from +1 to 0. (+1/0) lies 1.61 eV above the valence-band top and 0.62 eV below the conduction-band bottom. No negative state was found to be stable in the gap (though the crossing (0/−1) lies only 0.05 eV inside the conduction band).", "Counting from the valence-band top, the study from r²SCAN's energies, in the same gap, has (+1/0) at 1.61 eV.", "At a charge of +1, its 3 nearest La (at first 2.48 Å away) move about 0.2 Å outwards. At a charge of 0, with one unpaired electron and 70% of the atoms' spin on three La, its 3 nearest La (at first 2.48 Å away) move about 0.1 Å outwards.", "Much of the conduction-band bottom lies on La, whose 4f levels r²SCAN misplaces, so the defect's levels are less sure than usual."]}, "run_times": {"this_property": ["Our DFT code, r²SCAN single point (3 atoms, 135 k-points): 2 s on 4 vCPUs (Intel Xeon).", "Our DFT code, HSE06 single point with band energies (3 atoms, 135 k-points, bands at 4 k-points): 14 s on 16 vCPUs (AMD EPYC).", "Our DFT code, r²SCAN single point with band energies (3 atoms, 7×7×7 k-mesh, bands at 4 k-points): 3 s on 4 vCPUs (AMD EPYC).", "Our DFT code, r²SCAN DFPT Γ-point phonons, permittivity and Born charges with their ground state (3 atoms, 294 k-points, 384-point k-mesh for the field's response in a reduced basis, 1,440-point k-mesh for the sum of the electric susceptibility): 73 s on 4 vCPUs (AMD EPYC).", "pydefect, finite-size charge corrections, 7 runs: 2 to 3 s each on 4 vCPUs (AMD EPYC), summing to 17 s.", "Its runs, timed or not, include those on the perfect crystal, and the semilocal search for the defect's structures."]}}